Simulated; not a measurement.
{"formula": "CoGe2", "space_group": "Cmce", "property": "plasma frequency and Fermi velocity", "method": {"name": "r²SCAN", "program": "The DFT code and BoltzTraP2 26.3.1", "known_error": "In our tests on 28 metals, its plasma frequencies missed the measured ones by 13% in the median and were mostly too high, most of all in the magnets Fe and FeSn, at 1.7 and 2.6 times the measured."}, "notes": ["The remaining notes are on the crystal's structure and ground state.", "r²SCAN puts the magnetic metals Cr, Fe and Co too low in energy beside many of their compounds, so one that has been made can seem unstable, most of all where that element is among its competing phases."], "caution": "Some of these results are doubtful; see the notes after them.", "structure": {"cell": {"a": 10.792, "b": 5.607, "c": 5.601}, "sites": [["Co", "8d", 0.117, 0, 0], ["Ge", "8e", 0.25, 0.2482, 0.25], ["Ge", "8f", 0, 0.1587, 0.3416]], "relaxed_in": "r²SCAN", "starting_structure": "a calculated one from the Materials Project"}, "values": {"plasma_frequency_eV": null, "rms_fermi_velocity_1e5_m_per_s": null, "resistivity_times_mean_free_path_1e-16_ohm_m2": null}, "ground_state": {"method": "r²SCAN", "program": "dft", "energy_above_hull_meV_per_atom": 60, "magnetic_order": "none"}, "notes_on_the_results": {"notes": ["BoltzTraP2 interpolated the bands from 1385 irreducible k-points. The sums over the Fermi surface are at 300 K, without spin–orbit coupling. The plasma frequency is Drude's, unscreened. All electrons are taken to have one mean free path λ, which isn't calculated. Correlations that make electrons heavier are left out. The figures below failed a check, so they are only a guide, and aren't given as values.", "The plasma frequency is 4.03 eV along c, 3.92 along b and 1.68 along a, with a root mean square of 3.39. The root-mean-square velocity is 4.22 × 10⁵ m/s.", "The resistivity times λ is 14.9 × 10⁻¹⁶ Ω m² along c, 15.2 along b and 60.9 along a, with a harmonic mean of 20.1.", "These figures aren't settled: between the two densest k-meshes that were used, the lowest, the middle and the highest plasma frequency differ by 0.04, 0.24 and 0.27 eV, and their root mean square by 6%.", "These figures fail our check of the slopes at some points, where the interpolated ones are about 8% too shallow."]}, "run_times": {"this_property": ["r²SCAN single point with band energies, 7 runs (12 atoms, 256 k-points): from 12 s (bands at 83 k-points) to 88 s (bands at 1,385 k-points) on 16 vCPUs, summing to 3.6 min.", "BoltzTraP2, band interpolation and Boltzmann transport, 4 runs (12 atoms, 7 bands): from 4 s (83 irreducible k-points) to 15 s (1,385 irreducible k-points) on 4 vCPUs (Intel Xeon), summing to 28 s.", "Together these used 59 vCPU-minutes."]}}